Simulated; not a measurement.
{"material": "amorphous Sb₃₉Te₆₁", "family": "selector and phase-change alloys", "design": {"base": "Te", "second": "Sb", "second_percent": 39, "third": null, "third_percent": 0, "fourth": null, "fourth_percent": 0}, "nominal_atomic_percent": {"Sb": 39.0, "Te": 61.0}, "method": "One cell of this glass, which learned potentials quenched from the melt and DFT then relaxed. One cell's values scatter about the glass's. The melts were cooled under a load, which was chosen to bring six trial glasses near their measured densities. So fast a quench leaves more disorder than a real glass has, and the composition may really crystallise or unmix. VASP then calculated the cells in r²SCAN+rVV10 at one k-point, without spin. A cell counts as relaxed if no force is over 0.15 eV/Å. A learned potential proposes how the ions follow a strain or a field, and directions in which it slides are pinned. That can leave one cell's modulus a fifth too high. The moduli are Voigt's averages, an upper bound. Neighbours are counted within 0.4 Å of the sum of their covalent radii but not across four-membered rings, and their means are over the atoms. The mean bond length averages each kind of bond's median. The formation energy is from the elements' crystals and molecules, whose runs had their own cutoff and k-meshes, with no correction. The electrons' responses are plain r²SCAN's. The spectrum is of independent electrons on a finer mesh, with the empty bands raised by HSE06's shift. Tauc's line is fitted where α is 100,000 to 400,000 per cm. The index is at 1550 nm, from that spectrum alone. The index leaves out the defects' absorption, below the Tauc gap or under 0.25 eV in r²SCAN. A nearly gapless cell's index can be a fifth from the others'.", "check_against_measurements": {"summary": "Against measurements on chalcogenide films and glasses, this method's mean error, and its root-mean-square error in a change, were: density 3% low and 4% (32 cases, and 1 with no value); Young's modulus 14% low and 20% (32 cases); index 7% high and 11% (18 cases); dielectric constant κ 4% high and 24% (8 cases, and 2 with no value); Tauc gap 22% low and 29% (27 cases). Over amorphous materials of all sorts, they were 1% high and 2% for 50 bond lengths, and 1% high and 13% for 53 coordination numbers. Between like materials the Tauc gap did no better than predicting no change. There were too few cases to judge dielectric constant κ. No formation energy or thermal conductivity was compared.", "properties": {"density": {"bar": "met", "least_change_taken_as_resolved": "10%"}, "Young's modulus": {"bar": "missed, with an error in a change of 20%, against a bar of 13% and 44% for predicting no change", "least_change_taken_as_resolved": "22%"}, "refractive index": {"bar": "missed, with an error in a change of 11%, against a bar of 3.5% and 22% for predicting no change", "least_change_taken_as_resolved": "13%"}, "mean bond length": {"bar": "missed, with an error in a change of 2.7% among films, against a bar of 2% and 22% for predicting no change", "least_change_taken_as_resolved": "4%"}, "mean coordination number": {"bar": "missed, with an error in a change of 13% (15% among films), against a bar of 10% and 69% for predicting no change", "least_change_taken_as_resolved": "17%"}}, "failed": {"Tauc gap, between like materials": "an error in a change of 29%, against a bar of 9% and 24% for predicting no change"}}, "atoms_in_the_cell": {"Sb": 38, "Te": 60}, "density_g_per_cm3": 5.889, "youngs_modulus_gpa": 22.603, "mean_coordination": 2.531, "mean_bond_length_angstrom": 2.882, "formation_energy_ev_per_atom": 0.007, "bulk_modulus_gpa": 17.358, "shear_modulus_gpa": 8.809, "failures": [], "structure_from_the_learned_potential": {"cubic_cell_side_angstrom": 14.928, "positions_angstrom": {"Sb": [[3.054, 0.474, 11.538], [8.117, 4.508, 11.087], [5.187, 3.021, 3.722], [2.963, 3.63, 14.91], [14.439, 5.576, 3.066], [5.957, 10.534, 3.838], [14.427, 13.475, 12.314], [13.778, 4.393, 8.536], [9.104, 8.908, 6.541], [0.67, 10.851, 8.424], [2.307, 1.592, 7.401], [0.136, 13.024, 1.443], [10.971, 3.913, 2.459], [6.784, 0.402, 11.148], [3.158, 6.615, 3.239], [7.298, 14.452, 2.716], [2.462, 4.249, 10.527], [6.995, 0.862, 6.383], [13.723, 13.02, 8.779], [12.344, 0.257, 3.994], [10.98, 2.057, 10.331], [9.487, 8.215, 2.371], [9.644, 4.824, 7.393], [11.441, 8.55, 8.224], [12.63, 1.196, 14.827], [5.402, 11.396, 11.368], [2.535, 6.192, 7.579], [6.732, 11.478, 0.018], [11.943, 12.211, 6.627], [14.891, 9.596, 11.055], [1.86, 10.82, 5.081], [6.409, 6.425, 4.107], [10.741, 8.838, 12.447], [3.948, 13.776, 8.152], [11.636, 4.798, 13.006], [9.001, 14.111, 12.579], [13.308, 9.332, 1.04], [7.044, 4.354, 1.332]], "Te": [[1.063, 7.268, 1.383], [10.497, 0.017, 6.5], [6.665, 13.47, 8.991], [9.189, 6.277, 4.781], [7.909, 13.326, 5.275], [0.847, 1.594, 9.904], [6.734, 8.893, 1.556], [5.242, 13.683, 13.084], [14.569, 0.849, 2.02], [3.575, 8.652, 9.132], [8.208, 7.387, 12.726], [0.823, 3.897, 6.464], [13.535, 9.592, 6.688], [5.664, 8.433, 5.873], [10.607, 9.993, 0.146], [12.598, 1.407, 7.849], [2.569, 12.541, 10.3], [9.723, 2.389, 13.076], [10.653, 5.439, 10.213], [8.294, 2.353, 9.137], [13.109, 7.392, 12.967], [13.534, 3.034, 11.906], [1.03, 11.258, 13.14], [12.486, 2.995, 4.686], [10.757, 14.179, 10.421], [0.819, 5.058, 12.875], [12.609, 11.276, 10.879], [1.765, 13.522, 3.993], [12.251, 5.966, 6.653], [4.483, 1.386, 1.007], [12.454, 7.744, 3.228], [13.451, 11.386, 3.05], [7.81, 8.581, 9.992], [9.169, 5.837, 0.204], [7.081, 6.152, 8.818], [4.506, 0.601, 4.973], [4.6, 9.889, 13.606], [2.423, 7.413, 13.099], [8.295, 11.301, 12.129], [0.323, 6.695, 9.323], [3.313, 9.9, 2.792], [1.372, 0.378, 13.788], [8.111, 2.561, 4.397], [4.561, 2.707, 8.66], [4.242, 6.767, 11.042], [5.039, 12.867, 1.995], [6.97, 1.892, 14.713], [10.426, 1.175, 1.755], [14.771, 14.52, 5.871], [2.233, 3.839, 3.135], [4.855, 5.787, 0.211], [4.264, 11.379, 6.557], [13.233, 4.275, 0.753], [4.356, 3.098, 12.334], [9.873, 11.189, 8.266], [12.572, 13.259, 14.445], [9.112, 12.83, 1.357], [5.269, 4.692, 6.09], [9.663, 10.434, 4.237], [1.367, 7.486, 5.342]]}}, "structure_relaxed_by_dft": {"cubic_cell_side_angstrom": 15.13, "positions_angstrom": {"Sb": [[3.026, 0.427, 11.551], [7.978, 4.715, 11.322], [5.294, 3.051, 3.705], [3.055, 3.862, 14.976], [14.537, 5.799, 3.161], [5.969, 10.76, 3.959], [14.533, 13.635, 12.464], [13.946, 4.37, 8.544], [9.38, 9.002, 6.687], [0.637, 11.081, 8.54], [2.341, 1.664, 7.485], [0.298, 13.213, 1.542], [11.149, 3.815, 2.541], [6.774, 0.388, 11.226], [3.201, 6.926, 3.337], [7.524, 14.671, 2.802], [2.48, 4.373, 10.693], [7.18, 0.762, 6.588], [13.721, 13.05, 9.106], [12.613, 0.152, 4.073], [11.292, 1.985, 10.68], [9.701, 8.52, 2.317], [8.52, 4.489, 6.87], [11.812, 8.141, 8.093], [12.746, 1.16, 15.006], [5.559, 11.479, 11.626], [2.459, 6.462, 7.616], [6.885, 11.744, 0.091], [12.073, 12.313, 6.807], [0.06, 9.755, 11.136], [1.842, 11.201, 5.042], [6.501, 6.593, 4.135], [10.62, 8.191, 11.618], [4.042, 13.995, 8.115], [11.892, 4.83, 13.269], [8.985, 14.313, 12.721], [13.512, 9.552, 1.266], [7.192, 4.535, 1.235]], "Te": [[1.122, 7.176, 1.4], [10.818, 15.046, 6.637], [6.729, 13.599, 9.131], [9.293, 6.348, 4.657], [8.076, 13.495, 5.344], [0.876, 1.681, 9.985], [6.917, 9.14, 1.664], [5.301, 13.878, 13.192], [14.778, 0.802, 2.006], [3.465, 8.785, 9.219], [8.105, 7.561, 12.973], [0.8, 3.93, 6.535], [13.813, 9.612, 6.829], [5.749, 8.582, 5.92], [10.947, 10.054, 0.219], [12.911, 1.234, 7.977], [2.607, 12.848, 10.296], [10.046, 2.163, 13.321], [10.607, 5.518, 10.55], [8.441, 2.531, 9.359], [13.123, 7.405, 12.831], [13.772, 2.98, 12.22], [1.11, 11.491, 13.149], [12.815, 2.935, 4.645], [10.875, 14.328, 10.636], [0.896, 5.288, 13.016], [12.731, 11.219, 11.091], [1.795, 13.902, 4.044], [12.201, 5.695, 6.667], [4.627, 1.598, 1.005], [12.686, 7.933, 3.486], [13.802, 11.627, 3.23], [7.64, 8.889, 10.273], [9.295, 5.981, 0.085], [6.816, 6.362, 9.266], [4.769, 0.633, 5.032], [4.642, 10.122, 13.909], [2.428, 7.7, 13.304], [8.438, 11.423, 12.296], [0.265, 6.709, 9.38], [3.356, 10.162, 2.82], [1.358, 0.31, 13.818], [8.62, 2.52, 4.817], [4.639, 2.641, 8.812], [4.201, 6.983, 11.229], [5.245, 13.161, 2.045], [7.083, 2.103, 14.85], [10.577, 1.111, 1.783], [14.855, 14.842, 6.116], [2.608, 3.989, 3.458], [4.957, 5.964, 0.16], [4.226, 11.51, 6.683], [13.422, 4.331, 0.831], [4.365, 3.181, 12.488], [9.917, 11.336, 8.313], [12.78, 13.396, 14.691], [9.3, 12.96, 1.462], [5.648, 4.748, 6.258], [9.995, 10.519, 4.384], [1.305, 7.748, 5.37]]}}, "run_times": ["melt and quench on a learned NEP in LAMMPS, and an anneal on PET-MAD-S 1.6, 6 runs (98 to 102 atoms): 1,410 to 1,587 s each on 4 vCPUs (AMD EPYC).", "r²SCAN+rVV10 relaxation in VASP, 6 runs (98 to 102 atoms): 662 to 2,867 s each on 16 vCPUs (AMD EPYC, Intel Xeon).", "r²SCAN response to a field in VASP, with no result, 3 runs: 54 to 8,787 s each on 16 vCPUs (AMD EPYC, Intel Xeon).", "r²SCAN+rVV10 elastic constants in VASP, 6 runs (98 to 102 atoms): 839 to 1,548 s each on 16 vCPUs (AMD EPYC, Intel Xeon).", "HSE06 levels in VASP, 4 runs (98 to 102 atoms): 148 to 190 s each on 16 vCPUs (AMD EPYC, Intel Xeon).", "r²SCAN optical spectrum in VASP, 4 runs (98 to 102 atoms): 566 to 1,087 s each on 16 vCPUs (AMD EPYC).", "r²SCAN response to a field in VASP (102 atoms): 5,180 s on 16 vCPUs (Intel Xeon)."]}